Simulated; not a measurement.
{"formula": "LiCa2AcSe4", "space_group": "P2/m", "property": "Bader charges", "method": {"name": "r²SCAN+rVV10, with Bader's analysis of the density", "program": "our DFT code", "known_error": "In our tests on over 100 crystals, our DFT code's and VASP's mean charges of an element differed by 0.01 e in the median, and by about 0.3 e at most, in perchlorates, where our DFT code's match a calculation with all the electrons."}, "notes": ["A Bader charge is not an oxidation state: in a salt it's usually smaller, and in an alloy it also counts how the atoms share the space.", "Our own script averages the atoms' charges, and gives any maximum of the density on a bond between two like atoms of a non-metal or metalloid to those atoms.", "The values leave out spin–orbit coupling.", "The remaining notes are on the crystal's structure and ground state.", "The gap in r²SCAN+rVV10 is typically 20 to 30% too narrow, by our tests."], "structure": {"cell": {"a": 7.22, "b": 4.297, "c": 7.389, "beta": 108.92}, "sites": [["Li", "1a", 0, 0, 0], ["Ca", "1f", 0, 0.5, 0.5], ["Ca", "1g", 0.5, 0, 0.5], ["Ac", "1e", 0.5, 0.5, 0], ["Se", "2m", 0.2379, 0, 0.7423], ["Se", "2n", 0.2479, 0.5, 0.258]], "relaxed_in": "r²SCAN+rVV10", "starting_structure": "a calculated one from the Alexandria database"}, "values": {"mean_charges_e": {"Li": 0.92, "Ca": 1.5, "Ac": 1.98, "Se": -1.48}, "mean_basin_volumes_Å3": {"Li": 4.6, "Ca": 14.0, "Ac": 24.9, "Se": 39.9}}, "ground_state": {"method": "r²SCAN+rVV10", "program": "our DFT code", "energy_above_hull_meV_per_atom": 66, "magnetic_order": "none"}, "run_times": {"this_property": ["Our DFT code, r²SCAN+rVV10 single point with Bader charges (8 atoms, 180 k-points): 56 s on 4 vCPUs (Intel Xeon)."]}}